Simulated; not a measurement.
{"formula": "Sr3Ga4O9", "space_group": "P-1", "property": "lattice thermal conductivity", "of": {"temperature_K": 300}, "method": {"name": "the phonons' Boltzmann equation with three-phonon, four-phonon and isotope scattering, and wave-like tunnelling between branches, on forces from r²SCAN", "program": "The DFT code, phono3py 4.13 and FourPhonon 1.3, with our own scripts for the force constants", "known_error": "In our test of r²SCAN near 300 K on 44 crystals that are bonded in three dimensions, it lay typically 13% above single crystals' measured values and 50% above polycrystals', and one in ten was off by a factor of 2."}, "notes": ["The crystal is taken as perfectly ordered, and any mixing of its elements on one kind of site, as in a solid solution, would usually lower the conductivity, and greatly if their masses differ widely.", "The conductivity is a mean over directions, for the perfect lattice as it is at 0 K, whether or not that survives to this temperature.", "The force constants were fitted to the forces in 142 randomly displaced supercells, with Born charges found by perturbation theory with r²SCAN.", "The strongest bonds set the cubic forces' share, which says little of a loosely held atom.", "The carriers' medians are weighted by the heat that each mode carries, and that of the free path needn't be the product of the other two. These medians follow whichever modes still carry the heat, so more scattering can raise them.", "Branches are counted from the lowest at each wavevector.", "The phonons' mesh has 175 wavevectors, and a listed mode's share of the heat is that of all its equivalent wavevectors together. The modes nearest Γ also stand for the longer waves that the mesh misses, so their shares, and those of the lowest frequencies, depend on the mesh. The four-phonon rates are sampled at random, so the lifetime and share of a mode that is scattered mostly that way can be far off.", "Tunnelling between branches is in the conductivity, and is left out of the shares of the heat and of the medians.", "The grains' walls are taken to scatter every phonon. The values by axis within one grain have the bulk crystal's tunnelling.", "An element's sites are numbered in the order in which the structure lists them.", "Wavevectors q are in the reciprocal axes of the conventional cell.", "The remaining notes are on the crystal's structure and ground state.", "The gap in r²SCAN is typically 20 to 30% too narrow, by our tests."], "structure": {"cell": {"a": 6.752, "b": 8.037, "c": 9.721, "alpha": 85.1, "beta": 72.56, "gamma": 74.36}, "sites": [["Sr", "2i", 0.0587, 0.0521, 0.1889], ["Sr", "2i", 0.1855, 0.5684, 0.177], ["Sr", "2i", 0.3132, 0.2148, 0.4605], ["Ga", "2i", 0.2511, 0.7496, 0.4434], ["Ga", "2i", 0.3355, 0.5515, 0.7336], ["Ga", "2i", 0.3906, 0.1709, 0.8006], ["Ga", "2i", 0.4388, 0.8055, 0.919], ["O", "2i", 0.0195, 0.8168, 0.3761], ["O", "2i", 0.206, 0.3734, 0.7632], ["O", "2i", 0.2171, 0.7409, 0.6383], ["O", "2i", 0.2425, 0.0155, 0.8984], ["O", "2i", 0.292, 0.2423, 0.2027], ["O", "2i", 0.3016, 0.6359, 0.9123], ["O", "2i", 0.377, 0.5223, 0.371], ["O", "2i", 0.4104, 0.801, 0.1143], ["O", "2i", 0.4368, 0.8973, 0.3849]], "relaxed_in": "r²SCAN", "starting_structure": "a calculated one from the Materials Project"}, "values": {"conductivity_W_per_m_K": 2.2, "conductivity_by_axis_W_per_m_K": {"a": 1.9, "b": 2.4, "c": 2.3}, "principal_conductivities_W_per_m_K": [1.9, 2.2, 2.5], "isotopically_pure_conductivity_W_per_m_K": 2.2, "conductivity_in_100_nm_grains_W_per_m_K": 1.7, "conductivity_by_axis_within_one_100_nm_grain_W_per_m_K": {"a": 1.5, "b": 1.8, "c": 1.8}, "frequency_below_which_heat_is_carried_in_100_nm_grains_cm-1": {"50%": 50, "90%": 186}, "percent_of_heat_by_the_lowest_three_branches_in_100_nm_grains": 62, "lattice_thermal_diffusivity_mm2_per_s": 1.0, "isochoric_heat_capacity_MJ_per_m3_K": 2.15, "heat_carriers": {"median_free_path_nm": 27, "median_speed_km_per_s": 2.6, "median_lifetime_ps": 9.5, "percent_of_heat_capacity_that_carries_half_the_heat": 0.45}, "frequency_below_which_heat_is_carried_cm-1": {"50%": 41, "90%": 150}, "percent_of_heat_by_frequency_cm-1": {"0 to 25": 20, "25 to 50": 41, "50 to 75": 14, "75 to 100": 6, "100 to 125": 5, "125 to 150": 4, "150 to 175": 2, "175 to 200": 1, "200 to 225": 1, "225 to 250": 1, "over 250": 5}, "percent_of_heat_by_branch": {"1": 21, "2": 36, "3": 15, "4": 3, "5": 1, "6": 1, "7 to 96": 23}, "modes_that_carry_the_most_heat": [{"branch": 2, "at": "q = (0, 1/5, 0)", "equivalent_wavevectors": 2, "frequency_cm-1": 23, "speed_km_per_s": 2.8, "lifetime_ps": 43, "percent_of_heat": 3.8}, {"branch": 2, "at": "q = (0, 0, 1/5)", "equivalent_wavevectors": 2, "frequency_cm-1": 20, "speed_km_per_s": 2.7, "lifetime_ps": 54, "percent_of_heat": 3.6}, {"branch": 2, "at": "q = (1/7, 0, 0)", "equivalent_wavevectors": 2, "frequency_cm-1": 22, "speed_km_per_s": 2.8, "lifetime_ps": 42, "percent_of_heat": 3.1}, {"branch": 1, "at": "q = (0, 1/5, 0)", "equivalent_wavevectors": 2, "frequency_cm-1": 20, "speed_km_per_s": 2.5, "lifetime_ps": 38, "percent_of_heat": 2.8}, {"branch": 3, "at": "q = (0, 1/5, 0)", "equivalent_wavevectors": 2, "frequency_cm-1": 45, "speed_km_per_s": 4.9, "lifetime_ps": 9.6, "percent_of_heat": 2.7}, {"branch": 3, "at": "q = (0, 0, 1/5)", "equivalent_wavevectors": 2, "frequency_cm-1": 38, "speed_km_per_s": 4.7, "lifetime_ps": 13, "percent_of_heat": 2.7}, {"branch": 2, "at": "q = (1/7, 0, 1/5)", "equivalent_wavevectors": 2, "frequency_cm-1": 25, "speed_km_per_s": 2.9, "lifetime_ps": 30, "percent_of_heat": 2.5}, {"branch": 2, "at": "q = (1/7, 1/5, 0)", "equivalent_wavevectors": 2, "frequency_cm-1": 29, "speed_km_per_s": 2.8, "lifetime_ps": 31, "percent_of_heat": 2.5}], "heat_capacity_weighted_anharmonic_linewidth_percent_of_frequency": 2.7, "cubic_forces_at_classical_thermal_displacements_percent_of_harmonic": 17, "four_phonon_percent_of_heat_carrying_phonons_scattering": 16, "tunnelling_percent_of_conductivity": 21}, "ground_state": {"method": "r²SCAN", "program": "dft", "energy_above_hull_meV_per_atom": 0, "magnetic_order": "none"}, "notes_on_the_results": {"notes": ["The direction of the lowest principal value lies 5° from the normal to b and c.", "The conductivity would be 18% higher without four-phonon scattering, and unchanged in the relaxation-time approximation.", "Our own correction for the longest sound waves, which phono3py's mesh samples poorly, gives 15% of the conductivity.", "Tunnelling isn't calculated again for the mean values without four-phonon scattering, with one isotope of each element and in grains, but is held at 0.45 W/(m K).", "By the fitted force constants, the lowest optical mode at Γ is 62 cm⁻¹, with 49% of its kinetic energy on Sr (24% on Sr3 and 18% on Sr2), 30% on Ga (10% on Ga1) and 21% on O; and the lowest mode of the waves that double the cell, at q = (1/2, 0, 0), is 32 cm⁻¹, with 44% of its kinetic energy on Ga (12% on Ga3 and 11% on Ga4), 31% on Sr (13% on Sr3 and 12% on Sr2) and 25% on O. Under 40 cm⁻¹ the fit can be off by tens of cm⁻¹, and can hide a weak instability.", "A separate calculation of its harmonic spectrum, by frozen waves, found no imaginary mode at its own wavevectors."]}, "run_times": {"this_property": ["Drawing of randomly displaced supercells: 6 s on 4 vCPUs (AMD EPYC).", "r²SCAN single point, 140 runs: from 8 s (96 atoms, 2 k-points) to 57 s (160 atoms, 6 k-points) on 16 vCPUs (AMD EPYC), summing to 46 min.", "r²SCAN single point, 6 runs (96 atoms, 1 k-point): 16 to 21 s each on 4 vCPUs (AMD EPYC), summing to 1.8 min.", "r²SCAN DFPT permittivity and Born charges with their ground state (32 atoms, 24 k-points, further k-points of its own for the field's response): 49 s on 16 vCPUs (AMD EPYC).", "phono3py and FourPhonon, phonon Boltzmann transport with three-phonon scattering and randomly sampled four-phonon processes, after a fit of force constants to given forces (32 atoms, 175 three-phonon q-points): 32 min on 32 vCPUs (Intel Xeon).", "Together these used 30 vCPU-hours."]}}